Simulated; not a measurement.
{"formula": "Ta2C", "space_group": "Pbcn", "property": "orbital make-up of the electronic states", "method": {"name": "r²SCAN, with Löwdin's projections of the states", "program": "our DFT code", "known_error": "In our tests on 61 crystals, our DFT code and VASP agreed within 0.05 eV on a centre and 1 point on a share nine times in ten, but another choice of orbitals often changes a share by 10 to 60% of itself, and typically moves a centre by 0.1 eV, or by 0.3 for an early metal's d and 0.7 for a metal's p."}, "notes": ["Our DFT code projects the states on free atoms' orbitals, made orthogonal by Löwdin's method, and our own script averages over energy, so counts and shares are approximate.", "A shell's centre is the mean energy of the middle 80% of its filled states, over all its element's atoms, and its marks are the means around their 10% and 90% points. Its count includes its share of the bonds, so a formally empty shell has one too.", "Energies are from the Fermi level, and states are counted down to −17 eV. A shell may have gaps between its marks, so its centre is a mean and needn't be a level. Weight in a distant band can pull a mark far out, and the centre too.", "Densities of states are of both spins, and are converged to about 5%, except beside narrow peaks and in dips. Those at the Fermi level are averaged over about 0.1 eV, so beside a steep edge they take in its tail.", "The rest of the states lies in shells that aren't named, such as most elements' outer s, or in no orbital, as between the atoms. Most metals' empty p shells aren't projected on, so their neighbours' counts and shares take in part of that weight.", "These states are calculated without spin–orbit coupling, which would split Ta 5d."], "structure": {"cell": {"a": 4.911, "b": 6.25, "c": 5.387}, "sites": [["Ta", "8d", 0.2432, 0.121, 0.0776], ["C", "4c", 0, 0.3803, 0.25]], "relaxed_in": "r²SCAN", "starting_structure": "a calculated one from the Alexandria database"}, "values": {"filled_shells": {"Ta 5d": {"electrons_per_atom": 3.9, "centre_eV": -2.77, "lower_mark_eV": -7.5, "upper_mark_eV": -0.6}, "C 2p": {"electrons_per_atom": 3.3, "centre_eV": -4.48, "lower_mark_eV": -6.4, "upper_mark_eV": -2.3}}, "states_at_the_fermi_level_per_eV_per_atom": 0.28, "mean_states_per_eV_per_atom_in_ranges_from_the_fermi_level": {"−1.5 to 0 eV": 0.6, "−0.3 to 0 eV": 0.34, "0 to 0.3 eV": 0.24, "0 to 1.5 eV": 0.32}, "shares_at_the_fermi_level_percent": {"Ta 5d": 89, "C 2p": 6, "the rest": 6}, "states_at_the_fermi_level_per_eV_per_atom_of_its_element": {"Ta 5d": 0.37, "C 2p": 0.048}}, "ground_state": {"method": "r²SCAN", "program": "our DFT code", "energy_above_hull_meV_per_atom": 51, "magnetic_order": "none"}, "notes_on_the_results": {"notes": ["Within 1.5 eV of the Fermi level the density of states, per eV and atom and averaged over about 0.1 eV, is highest (0.82) at −0.70 eV. It stays above half of that from −2.93 to −0.28 eV. Within 1.5 eV of the Fermi level it is lowest (0.24) at +0.15 eV.", "The remaining notes are on the crystal's structure and ground state.", "The crystal lies 51 meV per atom above another structure of this formula, a measured one (COD 8101059) in space group P-3m1."]}, "run_times": {"this_property": ["Our DFT code, r²SCAN single point with density of states (12 atoms, 294 k-points, 1,848-point k-mesh for the density of states): 23 s on 16 vCPUs (AMD EPYC)."]}}